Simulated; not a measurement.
{"formula": "ZnSb", "space_group": "Pbca", "property": "point defect", "of": {"defect": "Sn on Sb's site"}, "method": {"name": "r²SCAN supercell at one k-point, searched from several starting structures in PBEsol, corrected for its size, and set against HSE06's band edges", "program": "VASP 6.6.1, with our DFT code for the band edges and the permittivity, and pydefect 0.10.1 for the correction", "known_error": "Twenty-four acceptors' levels were 0.26 eV from measured ones on average, and mostly too deep; formation energies were 0.5 eV off for Schottky and Frenkel pairs, nearly all in halides, and a like calculation of neutral oxygen vacancies was 0.8 eV off."}, "notes": ["Charges from +1 to −1 were calculated, in a supercell of 48 atoms whose images lie 9.9 Å apart. There, at one mean-value k-point, away from Γ, VASP relaxed eight defect structures with PBEsol, and then, with r²SCAN, the best at each charge that the defect held. A relaxation stops, often at its first step in the second functional, once it is predicted to gain under 4 meV more in the first or 8 meV in the second, and that gain is counted. One that runs out of steps may have up to 50 meV left. The size correction (after Kumagai and Oba) uses a static permittivity of 24 to 30 by axis.", "Only the nearest neighbours are listed, so longer bonds may be left out."], "caution": "Some of these results are doubtful; see the notes after them.", "structure": {"cell": {"a": 6.218, "b": 7.732, "c": 8.136}, "sites": [["Zn", "8c", 0.0366, 0.1041, 0.1267], ["Sb", "8c", 0.1416, 0.5832, 0.8913]], "relaxed_in": "r²SCAN", "starting_structure": "a measured one from the Crystallography Open Database"}, "values": {"host_band_gap_eV": 0.62, "stable_charges": [0, -1], "transition_levels": [{"charges": "0/-1", "above_valence_band_eV": 0.0, "below_conduction_band_eV": 0.62, "kind": "shallow acceptor"}], "formation_energy_with_fermi_level_at_valence_band_top_eV": {"0": 0.61, "-1": 0.62}, "formation_energy_with_fermi_level_in_mid_gap_eV": 0.31, "growth_for_these_energies": {"favours_the_defect": "most", "chemical_potentials_from_elements_at_0_K_eV": {"Sn": -0.15, "Sb": -0.15}, "in_equilibrium_with": ["elemental Zn", "solid ZnSb₂ (structure by analogy)", "solid ZnSnSb₂ from the Materials Project"]}}, "ground_state": {"method": "r²SCAN", "program": "our DFT code", "energy_above_hull_meV_per_atom": 1, "magnetic_order": "none"}, "notes_on_the_results": {"notes": ["Aligned by the mean electrostatic potential, HSE06's valence-band top lies 0.13 eV below r²SCAN's, and its conduction-band bottom 0.14 eV above r²SCAN's, whose gap is 0.35 eV with the supercell's settings. These values leave out spin–orbit coupling, which narrows the ground state's gap by 0.02 eV. Unless it is said below, a deep level stays put while those edges move, so its depth changes by that edge's shift.", "The level (0/−1) is shallow: no deeper state of its hole was found by a search that began in PBEsol, and a hydrogen-like model with a calculated band mass of 0.21 free-electron masses binds it by under 0.01 eV.", "At a charge of −1, it has 4 Zn at 2.62 to 2.77 Å and 1 Sb at 2.84 Å, where Sb had 4 Zn at 2.66 to 2.85 Å and 1 Sb at 2.81 Å.", "Another form of this crystal is 2 meV per atom lower, so this one may be unstable to a distortion that this supercell can't hold.", "The remaining notes are on the crystal's structure and ground state.", "In r²SCAN, a gap as narrow as this crystal's is often half the real one, or less."]}, "run_times": {"this_property": ["Our DFT code, r²SCAN single point (16 atoms, 24 k-points): 13 s on 4 vCPUs (AMD EPYC).", "Our DFT code, HSE06 single point with band energies (16 atoms, 54 k-points, bands at 8 k-points): 8.9 min on 16 vCPUs (AMD EPYC).", "Our DFT code, r²SCAN single point with band energies (16 atoms, 54 k-points, bands at 4 k-points): 18 s on 4 vCPUs (AMD EPYC).", "Our DFT code, r²SCAN DFPT Γ-point phonons, permittivity and Born charges with their ground state (16 atoms, 96 k-points, 8×8×8 k-mesh for the density and further k-points of its own for the field's response): 6.2 min on 16 vCPUs (AMD EPYC).", "pydefect, finite-size charge corrections, 7 runs: 2 s each on 4 vCPUs (AMD EPYC), summing to 14 s.", "Its runs, timed or not, include those on the perfect crystal, and any on an element, but not those behind its hull of competing phases."]}}